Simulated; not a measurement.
{"formula": "LaIr5", "space_group": "P6/mmm", "property": "phonon-limited electrical resistivity", "method": {"name": "An attempt at harmonic phonons and their coupling to the electrons by linear response in PBEsol, with spin–orbit coupling", "program": "dft", "known_error": "In our tests on 16 heavy metals it gave 0.6 to 1.3 times the measured resistivities, and typically 0.85 times."}, "notes": ["The second relaxation has no spin–orbit coupling.", "It's in PBEsol since we don't run r²SCAN's linear response with spin–orbit coupling.", "The remaining notes are on the crystal's structure and ground state.", "A real form can lie above another if it is made at high pressure or temperature. DFT can also misrank two forms, as r²SCAN puts rutile above anatase, and hcp Co above bcc."], "caution": "The crystal's structure or ground state is in some doubt; see the notes after the results.", "structure": {"cell": {"a": 5.353, "c": 4.303}, "sites": [["La", "1a", 0, 0, 0], ["Ir", "2c", "1/3", "2/3", 0], ["Ir", "3g", 0.5, 0, 0.5]], "relaxed_in": "r²SCAN", "starting_structure": "a measured one from the Crystallography Open Database"}, "values": {"resistivity_300K_microohm_cm": null}, "ground_state": {"method": "r²SCAN", "program": "dft", "energy_above_hull_meV_per_atom": 81, "magnetic_order": "none"}, "notes_on_the_results": {"notes": ["No value is given. In PBEsol it has an imaginary harmonic phonon, of 8.9i meV at q = (0.33, 0, 0.33) in the reciprocal axes of the cell that is given. The crystal may distort, or be held by its atoms' own motion, or the functional may be wrong. In that phonon, Ir has 94% of the atoms' mean square displacement. That displacement is 78% in the plane of a and b and 22% along c. Of the mean square motion between Ir and its nearest neighbours (Ir), 3% is along the bonds and the rest across them. For the linear response, the crystal was first relaxed again in PBEsol, where its volume is 1.8% smaller.", "The remaining notes are on the crystal's structure and ground state.", "Another structure of this formula, one built by analogy with a form of LaCo₅, in space group Imma, lies 79 meV per atom below the crystal."]}, "run_times": {"this_property": ["PBEsol single point, 2 runs (6 atoms): 5 s (150 k-points) and 9 s (1,200 k-points) on 4 vCPUs (AMD EPYC).", "PBEsol relaxation (6 atoms, 441 k-points, 6 steps): 9 s on 4 vCPUs (AMD EPYC).", "PBEsol+SOC DFPT electron–phonon coupling with its ground state, Boltzmann resistivity and Eliashberg equations, stopped early after an imaginary phonon (6 atoms, 9×9×9 k-mesh, 3×3×3 q-mesh): 6.3 min on 60 vCPUs (Intel Xeon).", "Together these used 6.3 vCPU-hours."]}}